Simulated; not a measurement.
{"formula": "La5Au", "space_group": "P4/mmm", "property": "orbital make-up of the electronic states", "method": {"name": "r²SCAN, with Löwdin's projections of the states", "program": "our DFT code", "known_error": "In our tests on 61 crystals, our DFT code and VASP agreed within 0.05 eV on a centre and 1 point on a share nine times in ten, but another choice of orbitals often changes a share by 10 to 60% of itself, and typically moves a centre by 0.1 eV, or by 0.3 for an early metal's d and 0.7 for a metal's p."}, "notes": ["Our DFT code projects the states on free atoms' orbitals, made orthogonal by Löwdin's method, and our own script averages over energy, so counts and shares are approximate.", "The values leave out spin–orbit coupling.", "The remaining notes are on the crystal's structure and ground state.", "r²SCAN can give a metal moments that are too large, or that the real one lacks, and can choose the wrong order."], "structure": {"cell": {"a": 3.823, "c": 14.206}, "sites": [["La", "1a", 0, 0, 0], ["La", "2g", 0, 0, 0.3729], ["La", "2h", 0.5, 0.5, 0.1838], ["Au", "1d", 0.5, 0.5, 0.5]], "relaxed_in": "r²SCAN", "starting_structure": "a calculated one from the Alexandria database"}, "values": {"filled_shells": null, "shares_at_the_fermi_level_percent": null}, "ground_state": {"method": "r²SCAN", "program": "our DFT code", "energy_above_hull_meV_per_atom": 14, "magnetic_order": "antiferromagnetic"}, "notes_on_the_results": {"notes": ["A run for this analysis departs from the ground state's: the energy differs by over 25 meV per atom and a moment differs by 0.31 μB. So one of the two isn't converged, or they are in different states. For that reason its figures, which follow, don't count as the crystal's values. Filled states per atom, of the shells that this analysis covers, with their centre, and in brackets their mean energies around the 10% and the 90% mark: La 5d, 2.3 electrons at −0.87 eV (−2.94 to −0.14); La 4f, 0.1 electrons at −0.69 eV (−3.54 to −0.06); Au 5d, 9.5 electrons at −4.81 eV (−5.13 to −4.36). Energies are from the Fermi level, and states are counted down to −12 eV, or −17 for La 5d. A shell may have gaps between its marks, and a little weight in a distant band can pull either one far out. The d shell of La is wide enough to take in part of its neighbours' states, so its count can be too high. The f shell of La is empty in the free atom, so what is counted in it is mixed in from other states, and depends much on the projection.", "A run for this analysis departs from the ground state's: the energy differs by over 25 meV per atom and a moment differs by 0.31 μB. So one of the two isn't converged, or they are in different states. For that reason its figures, which follow, don't count as the crystal's values. States at the Fermi level, per eV and per atom of each element: La 5d 1.095, La 4f 0.111 and Au 5d 0.085. So the states there are 80% La 5d, 8% La 4f, 1% Au 5d and 10% in other orbitals. The d shell of La is wide enough to take in part of its neighbours' states, so its share can be too high. The f shell of La is empty in the free atom, so its share depends much on the projection. All the states, of both spins, per eV and atom: 1.134 at the Fermi level. Below it they average 1.448 over 0.3 eV and 1.336 over 1.5 eV, and above it 1.576 and 1.594. Within 1.5 eV of the Fermi level, and averaged over about 0.1 eV, that density is highest (2.27) at +1.45 eV. It is lowest (0.97) at the lower end of that range."]}, "run_times": {"this_property": ["Our DFT code, r²SCAN single point with density of states, 4 runs (6 atoms, 1,445-point k-mesh for the density of states, spin-polarised): from 60 s (243 k-points) to 3.8 min (784 k-points) on 16 vCPUs (AMD EPYC), summing to 9.6 min."]}}